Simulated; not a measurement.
{"formula": "KOsTeO6", "space_group": "P312", "property": "Bader charges", "method": {"name": "r²SCAN, with Bader's analysis of the density", "program": "our DFT code", "known_error": "In our tests on over 100 crystals, our DFT code's and VASP's mean charges of an element differed by 0.01 e in the median, and by about 0.3 e at most, in perchlorates, where our DFT code's match a calculation with all the electrons."}, "notes": ["A Bader charge is not an oxidation state: in a salt it's usually smaller, and in an alloy it also counts how the atoms share the space.", "Our own script averages the atoms' charges, and gives any maximum of the density on a bond between two like atoms of a non-metal or metalloid to those atoms.", "The values leave out spin–orbit coupling.", "The remaining notes are on the crystal's structure and ground state.", "The magnetic orders were compared without spin–orbit coupling, which is strong on Os, and can change which is lowest.", "r²SCAN can choose the wrong magnetic order, or give one to a crystal that really has none."], "caution": "The crystal's structure or ground state is in some doubt; see the notes after the results.", "structure": {"cell": {"a": 5.223, "c": 5.964}, "sites": [["K", "1a", 0, 0, 0], ["Os", "1d", "1/3", "2/3", 0.5], ["Te", "1f", "2/3", "1/3", 0.5], ["O", "6l", -0.0014, 0.3759, 0.6796]], "relaxed_in": "r²SCAN", "starting_structure": "a calculated one from the Alexandria database"}, "values": {"mean_charges_e": {"K": 0.9, "Os": 2.36, "Te": 3.3, "O": -1.09}, "mean_basin_volumes_Å3": {"K": 20.7, "Os": 11.1, "Te": 9.1, "O": 15.8}}, "ground_state": {"method": "r²SCAN", "program": "our DFT code", "energy_above_hull_meV_per_atom": 3, "magnetic_order": "antiferromagnetic"}, "notes_on_the_results": {"notes": ["The basins leave out 4% of the cell, where the density is under 0.001 electrons per bohr³.", "The remaining notes are on the crystal's structure and ground state.", "A non-collinear magnetic order, of which none was calculated, is likely to be lower.", "Without a U, the gap in r²SCAN of a compound with moments on an open d shell can be several times too narrow."]}, "run_times": {"this_property": ["Our DFT code, r²SCAN single point with Bader charges (18 atoms, 147 k-points, spin-polarised): 40 s on 16 vCPUs (Intel Xeon)."]}}